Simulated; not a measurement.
{"formula": "MgRh4Zn2Sn", "space_group": "P4/mmm", "property": "optical response and colour of a metal", "method": {"name": "r²SCAN", "program": "dft", "known_error": "In our tests on 21 metals, its reflectance near 633 nm missed the measured one by 4 percentage points in the median, but by 19 to 28 in copper, TiN and AuAl₂, and in an earlier test by 38 in VN."}, "notes": ["The spectrum is that of independent particles, without local fields or spin–orbit coupling. The free electrons' damping isn't calculated, but taken as 0.1 eV. The transitions between bands are smeared by 0.1 eV, and their lifetimes, which would smooth peaks and dips, are left out.", "A reflectance is a flat surface's at normal incidence, and the colour is that of its mirror reflection in daylight. They and ε are means over polarisations. The film is free-standing and has that mean ε, and the sunlight is AM1.5G. The sphere is far smaller than the wavelength, and a value for a range is a mean over photon energy.", "The lowest plasmon is taken as the first energy at which ε₁ rises through zero with an ε₂ under 2, or under 5 if that zero is sharp. The strongest peak of energy loss can lie far higher. Over 8 eV ε₁ often grazes zero, so the plasmon can be many eV wide, and another zero could have counted. Its energy hasn't been tested against measurement."], "values": {"unscreened_plasma_energy_of_free_electrons_eV": 5.65, "least_unscreened_plasma_energy_over_polarisations_eV": 5.59, "polarisation_of_plasmon_and_onset": "none, as they are those of the mean ε", "lowest_plasmon_eV": 18.05, "interband_onset_eV": null, "reflectance_percent": {"450 nm": 52, "550 nm": 53, "633 nm": 51, "650 nm": 52}, "permittivity_at_633_nm": {"ε1": 0.09, "ε2": 17}, "interband_ε2": {"0.5 eV": 19, "0.75 eV": 17, "1 eV": 17, "1.25 eV": 17, "1.5 eV": 18, "2 eV": 17, "3 eV": 11, "5 eV": 4.9}, "colour_CIELAB": {"L*": 78, "a*": -2, "b*": 1, "C*": 2}, "sunlight_absorbed_by_an_opaque_piece_percent": 42, "daylight_through_a_10_nm_film_percent": 26, "width_of_hyperbolic_range_eV": 0.0, "absorption_of_a_small_sphere_in_water_um2_per_um3": {"400 to 700 nm": 18, "700 to 1350 nm": 7.2}, "mean_interband_ε2_from_800_to_2500_nm": 17}, "structure": {"cell": {"a": 4.339, "c": 6.118}, "sites": [["Mg", "1a", 0, 0, 0], ["Rh", "4i", 0, 0.5, 0.2499], ["Zn", "1b", 0, 0, 0.5], ["Zn", "1c", 0.5, 0.5, 0], ["Sn", "1d", 0.5, 0.5, 0.5]], "relaxed_in": "r²SCAN", "starting_structure": "a calculated one from the Open Quantum Materials Database"}, "ground_state": {"method": "r²SCAN", "program": "dft", "energy_above_hull_meV_per_atom": 13, "magnetic_order": "none"}, "notes_on_the_results": {"notes": ["The free electrons' plasma energy is 5.65 eV (5.7 across c and 5.6 along c). The mean ε₁ first rises through zero at 1.93 eV, but with an ε₂ of 17 that is too damped to count as a plasmon. The lowest zero that is sharp, or has little loss, is the plasmon at 18.05 eV.", "Up to 8 eV, the mean ε₂ of the transitions between bands has a local peak of 7.3 at 6.0 eV. It is already over 1 at 0.3 eV, the lowest energy that is looked at, so no onset is given. A clear window, in which it stays under 1 just above the plasmon, is looked for only where the plasmon lies under 5 eV.", "At 633 nm, by axis, ε is −0.45 + 18i across c and 1.2 + 17i along c. Depending on the polarisation, it reflects 52% across c and 50% along c, a contrast of 2 points.", "Between 0.5 and 5 eV, a small sphere of it in water absorbs with its most prominent peak at 4.11 eV, where its cross-section for each volume is 59 μm² per μm³ and ε is −0.28 + 5.1i. The sphere's plasmon needs ε₁ near −3.5 and a small ε₂.", "From 1.73 eV to 2.21 eV, ε₁ is negative for one polarisation and positive for another, and that is the widest of several such stretches. But to count as hyperbolic it has to be larger in size than ε₂ in both, and no such range is 0.05 eV wide. Within that stretch it comes nearest at 1.87 eV, where ε is −0.91 + 18i across c and 0.87 + 17i along c."]}, "run_times": {"this_property": ["r²SCAN single point with independent-particle optics (8 atoms, 490 k-points, 245-point k-mesh for the optics, 115 bands, k·p interpolation between the k-points): 77 s on 4 vCPUs (AMD EPYC)."]}}